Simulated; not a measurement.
{"formula": "ZnIn2GeO6", "space_group": "R3", "property": "Raman spectrum", "method": {"name": "harmonic modes at Γ, from force constants, Born charges and Raman tensors by perturbation theory in r²SCAN, with Placzek's formula for a powder's areas at 532 nm and 300 K, off resonance", "program": "The DFT code, with our own scripts for the modes, their symmetries and their areas", "known_error": "In our tests on 40 insulators, half of 110 measured Raman lines were met within 1.4%, and nine in ten within 7%; the line of largest area was the one that is measured strongest in 8 of 10 crystals (whose spectra we took from memory), and no efficiency was set against a measured one."}, "notes": ["Strongest means of largest area. Widths aren't calculated, and a narrow line may stand taller.", "Only a few kinds of bond are examined in naming a mode's motion, so it may also stretch others.", "Stability away from Γ wasn't calculated.", "The remaining notes are on the crystal's structure and ground state.", "The gap of an oxide of Zn, Cd, In or tetravalent Sn in r²SCAN is often half the real one."], "caution": "Some of these results are doubtful; see the notes after them.", "values": {"lines_allowed_by_symmetry": 18, "strongest_line_cm-1": 213, "strongest_line_percent_of_area": 20, "strongest_line_efficiency_1e-9_per_cm_per_sr": 46, "total_efficiency_1e-9_per_cm_per_sr": 230, "lines": [{"frequency_cm-1": 108, "symmetry": "A", "area_percent_of_strongest": 91, "kinetic_energy_and_motion": "Zn 56%, In 27%"}, {"frequency_cm-1": 162, "symmetry": "A", "area_percent_of_strongest": 14, "kinetic_energy_and_motion": "In 59%, Zn 26%"}, {"frequency_cm-1": 174, "symmetry": "E", "area_percent_of_strongest": 7, "kinetic_energy_and_motion": "In 56%, Zn 36%"}, {"frequency_cm-1": 193, "symmetry": "E", "area_percent_of_strongest": 7, "kinetic_energy_and_motion": "In 47%, Zn 39%"}, {"frequency_cm-1": 213, "symmetry": "A", "area_percent_of_strongest": 100, "kinetic_energy_and_motion": "In 51%, O 40%"}, {"frequency_cm-1": 241, "symmetry": "E", "area_percent_of_strongest": 54, "kinetic_energy_and_motion": "O 47%, In 28%, Ge 23%"}, {"frequency_cm-1": 296, "symmetry": "E", "area_percent_of_strongest": 16, "kinetic_energy_and_motion": "O 67%, Ge 19%"}, {"frequency_cm-1": 345, "symmetry": "A", "area_percent_of_strongest": 5, "kinetic_energy_and_motion": "Ge 52%, O 36%"}, {"frequency_cm-1": 345, "symmetry": "E", "area_percent_of_strongest": 8, "kinetic_energy_and_motion": "O 85%"}, {"frequency_cm-1": 401, "symmetry": "E", "area_percent_of_strongest": 38, "kinetic_energy_and_motion": "O 92%"}, {"frequency_cm-1": 426, "symmetry": "A", "area_percent_of_strongest": 17, "kinetic_energy_and_motion": "O 98%"}, {"frequency_cm-1": 453, "symmetry": "E", "area_percent_of_strongest": 6, "kinetic_energy_and_motion": "O 83%; stretches Ge–O and Zn–O"}, {"frequency_cm-1": 476, "symmetry": "A", "area_percent_of_strongest": 31, "kinetic_energy_and_motion": "O 96%"}, {"frequency_cm-1": 531, "symmetry": "E", "area_percent_of_strongest": 6, "kinetic_energy_and_motion": "O 97%"}, {"frequency_cm-1": 536, "symmetry": "A", "area_percent_of_strongest": 3, "kinetic_energy_and_motion": "O 98%; stretches Ge–O and Zn–O"}, {"frequency_cm-1": 612, "symmetry": "A", "area_percent_of_strongest": 30, "kinetic_energy_and_motion": "O 100%"}, {"frequency_cm-1": 634, "symmetry": "E", "area_percent_of_strongest": 19, "kinetic_energy_and_motion": "O 98%"}, {"frequency_cm-1": 663, "symmetry": "A", "area_percent_of_strongest": 40, "kinetic_energy_and_motion": "O 99%; stretches Ge–O and Zn–O"}], "optical_modes_by_where_symmetry_allows_them": {"Raman and infrared": "9A + 9E"}, "mean_electronic_permittivity": 4.3}, "structure": {"cell": {"a": 5.274, "c": 13.934}, "sites": [["Zn", "3a", 0, 0, 0], ["In", "3a", 0, 0, 0.2237], ["In", "3a", 0, 0, 0.7317], ["Ge", "3a", 0, 0, 0.5191], ["O", "9b", 0.0188, 0.726, 0.6114], ["O", "9b", 0.0468, 0.34, 0.1192]], "relaxed_in": "r²SCAN", "starting_structure": "a calculated one from the Alexandria database"}, "ground_state": {"method": "r²SCAN", "program": "dft", "energy_above_hull_meV_per_atom": 45, "magnetic_order": "none"}, "notes_on_the_results": {"notes": ["The line at 108 cm⁻¹ is 91% as strong as the strongest, so a small error could make them change places.", "In the vibration at 213 cm⁻¹, with the largest move of an atom taken as 0.1 Å, the first-order changes of length include −0.02 to +0.02 Å for Ge–O (1.87 to 1.97 Å long), −0.02 to +0.09 Å for Zn–O (1.99 to 2.37 Å long, and changing most at 2.37) and −0.11 to +0.02 Å for In–O (2.11 to 2.25 Å long, and changing most at 2.25).", "For the three strongest lines, the sites with at least 15% of the kinetic energy are: In2 (51%) and O2 (26%) in the A line at 213 cm⁻¹; Zn (56%) and In2 (17%) in the A line at 108 cm⁻¹; O2 (32%), In1 (27%), Ge (23%) and O1 (15%) in the E line at 241 cm⁻¹. An element's sites are numbered in the structure's order.", "With a least direct gap of only 2.28 eV in r²SCAN, the Raman strengths are rough, and in our test a gap of 1.2 eV gave ZnO the wrong strongest line. They grow fast as a gap narrows, so any error in the gap shows in them, and a laser of 2.33 eV that is near the real gap, or above it, gives other strengths, by resonance.", "Polar modes are given at their transverse frequencies, with only the Raman area that is scattered within about 15 cm⁻¹ of those. Their longitudinal and oblique waves scatter at other frequencies, up to 674 cm⁻¹, and are left out of the lines, the total and the shares."]}, "run_times": {"this_property": ["r²SCAN DFPT Γ-point phonons, permittivity and Born charges with their ground state (10 atoms, 5×5×5 k-mesh, further k-points of its own for the field's response): 45 s on 16 vCPUs (Intel Xeon).", "r²SCAN DFPT Raman tensors and χ⁽²⁾ with their ground state (10 atoms, 5×5×5 k-mesh, 6×6×6 k-mesh for the density and further k-points of its own for the field's response): 4.1 min on 16 vCPUs (Intel Xeon).", "Together these used 78 vCPU-minutes."]}}